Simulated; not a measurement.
{"formula": "Y3Fe2Al3O12", "space_group": "Ia-3d", "property": "refractive index and optical absorption", "method": {"name": "r²SCAN+U by independent particles, moved to HSE06's gap, without excitons, local fields, phonons or spin–orbit coupling", "program": "dft", "known_error": "We have no test on magnets, and in our tests on 54 other crystals with direct gaps over 1.2 eV, it missed the refractive index measured below the gap by 3% on average."}, "notes": ["In a magnet one shift for all transitions is crude, and those within an ion's own shell, which colour many such crystals, are missing. Its magnetic order, with its orbitals, has less symmetry than the given structure, and so adds to any difference between polarisations. Domains, or warmth, would average that part out.", "The onsets share the error of HSE06's gap. In our tests on 44 magnetic insulators of 3d metals, HSE06 missed the measured gap, mostly an edge of absorption, by 0.7 eV on average, and was usually too wide.", "The remaining notes are on the crystal's structure and ground state.", "In our tests on oxides, the gap in r²SCAN with a U missed measured ones by 0.5 eV on average, and was about as often too wide as too narrow.", "r²SCAN+U can choose the wrong magnetic order, or give one to a crystal that really has none."], "caution": "Some of these results are doubtful; see the notes after them.", "structure": {"cell": {"a": 12.197}, "sites": [["Y", "24c", 0.125, 0, 0.25], ["Fe", "16a", 0, 0, 0], ["Al", "24d", 0.375, 0, 0.25], ["O", "96h", 0.0311, 0.0549, 0.654]], "relaxed_in": "r²SCAN+U (U = 2.5 eV on Fe)", "starting_structure": "a calculated one from the Open Quantum Materials Database"}, "values": {"refractive_index_at_long_wavelengths": 1.91, "electronic_permittivity": 3.63, "refractive_index_at_589_nm": 1.94, "abbe_number": 34, "onset_of_direct_absorption_at_1_per_μm_eV": 4.27, "onset_above_band_gap_eV": 0.05, "onset_of_direct_absorption_at_10_per_μm_eV": 4.38, "direct_absorption_at_589_nm_per_μm": 0, "efficiency_of_an_ideal_solar_cell_0.5_μm_thick_by_direct_absorption_percent": 0.0}, "ground_state": {"method": "r²SCAN+U", "program": "dft", "energy_above_hull_meV_per_atom": 5, "magnetic_order": "antiferromagnetic"}, "notes_on_the_results": {"notes": ["Every transition is moved up by 1.08 eV, which makes the least direct gap 4.22 eV, as in HSE06. That is also its band gap.", "The transition across r²SCAN+U's least direct gap, at Γ, is forbidden or nearly so: its Kane energy 2|p|²/m is under 0.01 eV. The first transition at that point whose mean Kane energy is 1 eV or more lies 1.71 eV higher.", "The polarisations' onsets lie close together: their spread, from where one reaches 1 per μm to where all do, is 0.01 eV.", "Up to 11 eV, the mean ε₂, smoothed by 0.1 eV, has peaks of 0.52 at 4.4 eV, 2.2 at 5.2 eV and 2.3 at 6.0 eV.", "The order of its spins splits polarisations that the given structure makes alike, so the spread of the onsets is unsure, and the birefringence may owe something to that order."]}, "run_times": {"this_property": ["HSE06 single point (80 atoms, 2×2×2 k-mesh, spin-polarised): 53 s on 32 vCPUs (Intel Xeon).", "r²SCAN+U single point with independent-particle optics (80 atoms, 4×4×4 k-mesh, 600 bands, k·p interpolation between the k-points, spin-polarised): 10 min on 16 vCPUs (Intel Xeon).", "r²SCAN+U single point with independent-particle optics (80 atoms, 4×4×4 k-mesh, 1 k-point for the optics, 216 empty bands, spin-polarised): 6.7 min on 16 vCPUs (Intel Xeon).", "Together these used 5.0 vCPU-hours."]}}